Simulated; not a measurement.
{"formula": "AgZn2GaSe4", "space_group": "I-42m", "property": "dielectric response", "method": {"name": "r²SCAN perturbation theory, at 0 K", "program": "dft"}, "notes": ["In our tests on crystals that have gaps under 1.5 eV and no Pb or Bi, the electronic permittivity was up to 40% off.", "The indices and the reflectance, at normal incidence, hold well below the gap and above the vibrations, and the polarisability is by Clausius and Mossotti's relation. A single permittivity is a mean over directions, and the single index and the reflectance follow from the mean electronic permittivity. The principal indices are listed lowest first, and the birefringence is their spread.", "Tensors have x along a and y in the plane of a and b, and a Born tensor is that of the atom at its site's listed position, with a row for each direction of the field.", "The listed frequencies are harmonic, at Γ and transverse, with each degenerate set given once. Stability away from Γ wasn't calculated.", "The static permittivity is for a cell that keeps its shape, so it leaves out any part from a piezoelectric strain.", "The remaining notes are on the crystal's structure and ground state.", "r²SCAN puts Cu's and Ag's filled d levels too high, so such a compound's gap is typically 0.6 to 1.1 eV too narrow, and can close."], "caution": "Some of these results are doubtful; see the notes after them.", "structure": {"cell": {"a": 5.823, "c": 11.212}, "sites": [["Ag", "2a", 0, 0, 0], ["Zn", "4d", 0, 0.5, 0.25], ["Ga", "2b", 0, 0, 0.5], ["Se", "8i", 0.2346, 0.2346, 0.3707]], "relaxed_in": "r²SCAN", "starting_structure": "a calculated one from the Materials Project"}, "values": {"static_permittivity": 10.0, "electronic_permittivity": 7.07, "ionic_permittivity": 2.98, "refractive_index": 2.66, "principal_refractive_indices": [2.654, 2.661, 2.661], "birefringence": 0.007, "reflectance_below_the_gap": 0.206, "electronic_polarisability_Å3_per_formula_unit": 30.4, "static_permittivity_tensor": [[10.0, 0, 0], [0, 10.0, 0], [0, 0, 10.1]], "electronic_permittivity_tensor": [[7.08, 0, 0], [0, 7.08, 0], [0, 0, 7.05]], "born_charges_e": [{"site": "Ag", "mean": 1.08, "tensor": [[1.13, 0, 0], [0, 1.13, 0], [0, 0, 0.97]]}, {"site": "Zn", "mean": 2.14, "tensor": [[2.21, 0.15, 0], [-0.15, 2.21, 0], [0, 0, 2.0]]}, {"site": "Ga", "mean": 2.66, "tensor": [[2.5, 0, 0], [0, 2.5, 0], [0, 0, 2.98]]}, {"site": "Se", "mean": -2.01, "tensor": [[-2.02, 0.13, 0.39], [0.13, -2.02, 0.39], [0.3, 0.3, -1.99]]}], "infrared_active_frequencies_cm-1": [46, 62, 91, 144, 162, 189, 194, 204, 240, 250], "permittivity_that_each_adds": [0.0, 0.01, 0.07, 0.33, 0.24, 0.49, 0.0, 1.09, 0.47, 0.26], "other_optical_frequencies_cm-1": [77, 169, 174, 201, 208], "highest_polar_longitudinal_frequency_cm-1": 268}, "ground_state": {"method": "r²SCAN", "program": "dft", "energy_above_hull_meV_per_atom": 9, "magnetic_order": "none"}, "notes_on_the_results": {"notes": ["The k-mesh may be coarse for the vibrations. It wasn't refined further, since a small error in their forces would change the static permittivity by under 4%.", "The least direct gap is only 1.27 eV in r²SCAN, whose gaps are usually too narrow, so the electronic permittivity and the figures that follow from it may be too large. In our tests r²SCAN's ε∞ was 7% above measurement in GaAs, but 29% in Cu₂O, whose band edge has d states.", "Of the 2.98 that the ions add to the mean permittivity, 1.09 comes from the vibration at 204 cm⁻¹ (kinetic energy 55% Se and 43% Zn), 0.49 from that at 189 cm⁻¹ (75% Zn and 22% Se) and 0.47 from that at 240 cm⁻¹ (52% Ga and 48% Se). The lowest vibration that adds 0.1 or more is at 144 cm⁻¹ (34% Ag, 34% Se and 29% Zn), and adds 0.33. The polar vibrations' mean frequency, weighted by what each adds and taken over inverse squares, is 193 cm⁻¹. That leaves out those under 144 cm⁻¹, which together add only 0.08.", "The lowest optical vibration's kinetic energy is 44% Ag, 32% Se and 23% Zn, and the highest one's 52% Ga and 48% Se.", "The remaining notes are on the crystal's structure and ground state.", "Learned potentials relaxed some other structures of this formula and put them higher, and DFT didn't calculate them, so one may still be lower."], "on_the_method": {"known_error": "In our tests against measurements, in r²SCAN, electronic permittivities over 5, in transition metals' compounds, were typically 16% too high (12 crystals), and static ones under 20 in those compounds were 13% off (10, mostly measured at room temperature)."}}, "run_times": {"this_property": ["r²SCAN DFPT Γ-point phonons, permittivity and Born charges with their ground state (8 atoms, 147 k-points, 8×8×8 k-mesh for the density and further k-points of its own for the field's response): 74 s on 16 vCPUs (AMD EPYC)."]}}